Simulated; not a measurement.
{"formula": "Pt5GaAl2", "space_group": "Pbam", "property": "electric field gradients and quadrupole couplings", "method": {"name": "r²SCAN", "program": "dft", "known_error": "These runs use's own PAW data, which differ from the ground state's."}, "notes": ["The gradients are for atoms at rest. Vzz is the tensor's principal value of largest size. A coupling is the size of eQVzz/h, for the isotope's tabulated quadrupole moment Q (Stone, IAEA, INDC(NDS)-0833, 2021). A site's number counts its element's sites in the structure's order.", "Spin–orbit coupling is left out, which can move the gradients at and beside Pt. In our tests it moved some heavy elements' by next to nothing, and Bi's in Bi₂Se₃ by over half."], "caution": "Some of these results are doubtful; see the notes after them.", "structure": {"cell": {"a": 5.476, "b": 10.804, "c": 3.956}, "sites": [["Pt", "2a", 0, 0, 0], ["Pt", "4g", 0.0668, 0.2668, 0], ["Pt", "4h", 0.2112, 0.6083, 0.5], ["Ga", "2c", 0, 0.5, 0], ["Al", "4h", 0.1807, 0.8591, 0.5]], "relaxed_in": "r²SCAN", "starting_structure": "a calculated one from the Alexandria database"}, "values": {"sites": {"Pt1": {"Vzz_1e21_V_per_m2": 19.3, "asymmetry": 0.34, "Vzz_axis": "at 50° to its shortest bond (to Al)"}, "Pt2": {"Vzz_1e21_V_per_m2": -12.2, "asymmetry": 0.01, "Vzz_axis": "at 60° to its shortest bond (to Ga)"}, "Pt3": {"Vzz_1e21_V_per_m2": 10.8, "asymmetry": 0.59, "Vzz_axis": "at 50° to its shortest bond (to Ga)"}, "Ga": {"Vzz_1e21_V_per_m2": 5.8, "asymmetry": 0.87, "isotope": "69Ga", "quadrupole_coupling_size_MHz": 24.0, "highest_NQR_line_MHz": 13.4}, "Al": {"Vzz_1e21_V_per_m2": 1.44, "asymmetry": 0.41, "isotope": "27Al", "quadrupole_coupling_size_MHz": 5.11, "highest_NQR_line_MHz": 1.49}}}, "ground_state": {"method": "r²SCAN", "program": "dft", "energy_above_hull_meV_per_atom": 21, "magnetic_order": "none"}, "notes_on_the_results": {"notes": ["By Löwdin's projections in the DFT code, Pt1's d orbitals hold 9.06 electrons, and dxy + dx²−y² − (dxz + dyz)/2 − dz² is −0.04, with z along the axis of Vzz; Pt2's d orbitals hold 9.06 electrons, and dxy + dx²−y² − (dxz + dyz)/2 − dz² is +0.02, with z along the axis of Vzz; Pt3's d orbitals hold 9.03 electrons, and dxy + dx²−y² − (dxz + dyz)/2 − dz² is −0.04, with z along the axis of Vzz. These counts move charge from anions to cations, so they compare only between sites with like neighbours, and to about 0.03 electron. A positive imbalance makes Vzz more positive, but uneven p orbitals, which aren't counted, often outweigh it.", "The gradient at Pt1, Pt2 and Pt3 is what is left of large parts that cancel.", "At Ga and Al, a coarser mesh of k-points may change the gradient by up to a quarter, or by 0.04 × 10²¹ V/m² where it is small.", "We haven't compared a gradient at Pt1, Pt2 and Pt3 with measurement, so the known error doesn't cover it.", "Where the asymmetry is near 1, Vzz's sign and axis say little."]}, "run_times": {"this_property": ["r²SCAN single point with electric field gradients (16 atoms, 800 k-points): 2.3 min on 4 vCPUs (Intel Xeon).", "r²SCAN single point with electric field gradients on a coarser k-mesh as a check (16 atoms, 378 k-points): 64 s on 4 vCPUs (Intel Xeon).", "r²SCAN single point (16 atoms, 378 k-points): 16 s on 16 vCPUs (AMD EPYC).", "Together these used 18 vCPU-minutes."]}}